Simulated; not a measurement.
{"formula": "Ti3O5", "space_group": "C2/m", "property": "surface energy and work function", "of": {"face": "(1 0 0)", "termination": "2 O, with 2 Ti at 0.81 Å beneath it as cut"}, "method": {"name": "r²SCAN on a slab", "program": "dft", "known_error": "In our r²SCAN tests on four faces of Fe and Ni, work functions were 0.25 to 1.0 eV too low, and Fe's mean surface energy matched measurement; other magnets' are untested."}, "notes": ["Those differ slightly, which adds to the error of any difference between the runs, and can by itself fail a check.", "The slab was started in the crystal's magnetic order, and no other was tried at the face.", "The surface stress is rough: in our test on one face of a metal, it went from 0.8 to 1.9 N/m with the mesh and the thickness.", "The moments are sizes, for each element's outermost atoms, however deep those lie. Each is within a sphere whose radius is about 0.4 of its atom's shortest bond, so a change in that bond at the face changes the value by that alone.", "The cut breaks 10.6 Ti–O (1.87 to 1.90 Å) bonds per nm², for the two new faces together.", "The slab's atoms weren't shaken in DFT, so any distortion that orders the orbitals at the face may have been missed. In our tests with a U on six faces whose ions have a choice of orbitals, shaking lowered two surface energies, by 12 and 23%.", "The slab is bare and stoichiometric. A learned potential (PET-OMat) chose its cut and starting positions, from which r²SCAN relaxed it. A reconstruction may have been missed, and no other thickness was tried.", "The remaining notes are on the crystal's structure and ground state.", "Without a U, r²SCAN can turn an insulating oxide or halide with moments into a metal.", "r²SCAN can give a metal moments that are too large, or that the real one lacks, and can choose the wrong order."], "caution": "Some of these results are doubtful; see the notes after them.", "values": {"surface_energy_J_per_m2": 1.05, "work_function_eV": 4.16, "tensile_surface_stress_averaged_over_directions_N_per_m": -0.6, "outer_atoms_move_out_from_slab_middle_A": {"O": -0.1}, "moment_within_spheres_of_topmost_atoms_μB": {"Ti": 0.01}, "their_moment_within_spheres_in_the_crystal_μB": {"Ti": 0.24}}, "structure": {"cell": {"a": 9.762, "b": 3.779, "c": 9.96, "beta": 91.56}, "sites": [["Ti", "4i", 0.1287, 0, 0.0521], ["Ti", "4i", 0.1348, 0, 0.4348], ["Ti", "4i", 0.1968, 0, 0.7561], ["O", "4i", 0.0465, 0, 0.8685], ["O", "4i", 0.0512, 0, 0.6132], ["O", "4i", 0.2338, 0, 0.2507], ["O", "4i", 0.3114, 0, 0.5729], ["O", "4i", 0.3227, 0, 0.9386]], "relaxed_in": "r²SCAN", "starting_structure": "a calculated one from the Materials Project", "slab": {"atoms": 96, "thickness_A": 14.6, "surface_cell": {"a": 3.78, "b": 19.92, "gamma": 90.0}}}, "ground_state": {"method": "r²SCAN", "program": "dft", "energy_above_hull_meV_per_atom": 11, "magnetic_order": "antiferromagnetic", "kind_of_order_is_decided_in_this_method": false}, "notes_on_the_results": {"notes": ["In r²SCAN+U (U = 1.4 eV on Ti) the crystal has a gap of 0.36 eV. Here it's relaxed and cut without the U, which our slabs keep only for closed shells, or for magnets with a clear gap. The slab's d or f electrons may still have settled in other orbitals than the crystal's, which isn't checked directly.", "The remaining notes are on the crystal's structure and ground state.", "Another structure of this formula, a measured one (COD 2310725) in space group C2/m too but with its atoms arranged differently, lies 6 meV per atom below the crystal.", "The magnetic order is undecided, since the lowest states are too close to rank with confidence."]}, "run_times": {"this_property": ["The learned potential PET-OMat, first guess at the structure, which DFT may not use (32 atoms): 13 s on 4 vCPUs (AMD EPYC).", "The learned potential PET-OMat, screening and relaxations of candidate slabs, 4 runs: from 61 s (at most 96 atoms, 1 face) to 4.6 min (at most 96 atoms, 8 faces) on 16 vCPUs, summing to 12 min.", "r²SCAN relaxation in a fixed cell, 3 runs (spin-polarised, cell with vacuum): from 6.0 min (64 atoms, 40 k-points, 7 steps) to 21 min (64 atoms, 30 k-points, 14 steps) on 16 vCPUs (AMD EPYC), summing to 38 min.", "r²SCAN single point, 2 runs (64 atoms, spin-polarised, cell with vacuum): 41 min (90 k-points) and 58 min (60 k-points) on 16 vCPUs (AMD EPYC).", "r²SCAN single point, 5 runs (spin-polarised): from 2.0 min (32 atoms, 630 k-points) to 8.4 min (64 atoms, 90 k-points, cell with vacuum) on 16 vCPUs (AMD EPYC), summing to 22 min.", "r²SCAN relaxation in a fixed cell (64 atoms, 40 k-points, spin-polarised, cell with vacuum, 7 steps): 62 min on 16 vCPUs (AMD EPYC).", "Together these used 62 vCPU-hours.", "These runs were for 4 cuts of its faces together."]}}